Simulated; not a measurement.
{"formula": "Cs2AgGeCl5", "space_group": "Cmc2_1", "property": "electric field gradients and quadrupole couplings", "method": {"name": "r²SCAN+rVV10", "program": "dft", "known_error": "In our tests on 74 crystals, 83 quadrupole couplings of various elements lay typically 10% from the measured ones, and within 25% four times in five, though small ones can be far off."}, "notes": ["The gradients are for atoms at rest. Vzz is the tensor's principal value of largest size. A coupling is the size of eQVzz/h, for the isotope's tabulated quadrupole moment Q (Stone, IAEA, INDC(NDS)-0833, 2021). A site's number counts its element's sites in the structure's order.", "The remaining notes are on the crystal's structure and ground state.", "r²SCAN+rVV10 puts Cu's and Ag's filled d levels too high, so such a compound's gap is typically 1 to 2 eV too narrow, and can close."], "caution": "Some of these results are doubtful; see the notes after them.", "structure": {"cell": {"a": 4.185, "b": 19.269, "c": 13.759}, "sites": [["Cs", "4a", 0, 0.1102, 0], ["Cs", "4a", 0, 0.1309, 0.3921], ["Ag", "4a", 0, 0.4425, 0.2231], ["Ge", "4a", 0, 0.2075, 0.6831], ["Cl", "4a", 0, 0.0499, 0.6198], ["Cl", "4a", 0, 0.2847, 0.0583], ["Cl", "4a", 0, 0.3052, 0.3159], ["Cl", "4a", 0, 0.3299, 0.6947], ["Cl", "4a", 0, 0.4976, 0.3869]], "relaxed_in": "r²SCAN+rVV10", "starting_structure": "a calculated one from the Alexandria database"}, "values": {"sites": {"Cs1": {"Vzz_1e21_V_per_m2": -9.42, "asymmetry": 0.5, "isotope": "133Cs", "quadrupole_coupling_size_MHz": 0.781, "highest_NQR_line_MHz": 0.163}, "Cs2": {"Vzz_1e21_V_per_m2": -6.31, "asymmetry": 0.64, "isotope": "133Cs", "quadrupole_coupling_size_MHz": 0.523, "highest_NQR_line_MHz": 0.107}, "Ag": {"Vzz_1e21_V_per_m2": 11.7, "asymmetry": 0.32}, "Ge": {"Vzz_1e21_V_per_m2": -8.97, "asymmetry": 0.23, "isotope": "73Ge", "quadrupole_coupling_size_MHz": 42.5, "highest_NQR_line_MHz": 7.05}, "Cl1": {"Vzz_1e21_V_per_m2": 5.16, "asymmetry": 0.94, "Vzz_axis": "along a", "isotope": "35Cl", "quadrupole_coupling_size_MHz": 10.2, "highest_NQR_line_MHz": 5.8}, "Cl2": {"Vzz_1e21_V_per_m2": -8.26, "asymmetry": 0.7, "Vzz_axis": "along b", "isotope": "35Cl", "quadrupole_coupling_size_MHz": 16.3, "highest_NQR_line_MHz": 8.81}, "Cl3": {"Vzz_1e21_V_per_m2": -4.38, "asymmetry": 0.61, "Vzz_axis": "along b", "isotope": "35Cl", "quadrupole_coupling_size_MHz": 8.65, "highest_NQR_line_MHz": 4.58}, "Cl4": {"Vzz_1e21_V_per_m2": 12.7, "asymmetry": 0.2, "Vzz_axis": "along b (towards a neighbouring Ge)", "isotope": "35Cl", "quadrupole_coupling_size_MHz": 25.1, "highest_NQR_line_MHz": 12.6}, "Cl5": {"Vzz_1e21_V_per_m2": 7.23, "asymmetry": 0.24, "Vzz_axis": "towards a neighbouring Ag", "isotope": "35Cl", "quadrupole_coupling_size_MHz": 14.3, "highest_NQR_line_MHz": 7.21}}}, "ground_state": {"method": "r²SCAN+rVV10", "program": "dft", "energy_above_hull_meV_per_atom": 78, "magnetic_order": "none"}, "notes_on_the_results": {"notes": ["By Löwdin's projections, Cl2's p orbital along the axis of Vzz holds 1.89 electrons, and the two across it 1.75 each on average; Cl4's p orbital along the axis of Vzz holds 1.63 electrons, and the two across it 1.86 each on average; Cl5's p orbital along the axis of Vzz holds 1.80 electrons, and the two across it 1.85 each on average. These counts move charge from anions to cations, so they compare only between sites with like neighbours, and to about 0.03 electron. In our tests such counts followed large changes of a gradient, but not always those of about 10%.", "Where the asymmetry is near 1, Vzz's sign and axis say little."]}, "run_times": {"this_property": ["r²SCAN+rVV10 single point with electric field gradients (18 atoms, 80 k-points): 14 s on 16 vCPUs (AMD EPYC).", "r²SCAN+rVV10 single point (18 atoms, 80 k-points): 38 s on 16 vCPUs (Intel Xeon).", "Together these used 14 vCPU-minutes."]}}